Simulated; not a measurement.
{"step": "MoBr4* + SiI3* → MoBr3* + SiBrI3*", "face": "tetragonal MoSi₂(110)", "about": "Part of a network of reactions for the thermal atomic layer deposition of MoSi2 on itself. The slab was cut from the crystal at rev-vdW-DF2's lattice (a = 3.215, c = 7.867 Å), and is 6.8 Å thick, with its lowest 50% of atoms held and Mo and Si outermost. In rev-vdW-DF2 its surface energy is 8% above that of the lowest face that was tried, (112), at chemical potentials midway between those of the film's equilibria with its two neighbouring solids. In rev-vdW-DF2's tests of this slab with Cl, CO and an adatom, a finer k-mesh than the energies' moved an energy of adsorption by up to 0.005 eV (0.2%), a wider cell (where the site was the same) by 0.007 eV (0.3%), and more held layers by 0.04 eV (2.1%), where the percentages are of those energies' mean size. The film is taken to be this form of the crystal, though it may grow in another, or be amorphous.", "method": "Plane-wave PAW DFT in our DFT code. rev-vdW-DF2 made the structures and vibrations, from starts that learned potentials proposed, and r²SCAN+rVV10, optB88-vdW and RPBE are single points on those structures. optB88-vdW is close kin to rev-vdW-DF2, so their agreement shows little, and RPBE has no dispersion, so it binds large fragments too weakly. A star marks what is adsorbed. Each fragment is alone in its cell on a clean face, where a film that grows is crowded and rough. Energies are electronic, with no zero-point energy unless they say so. The slab is Mo28Si56, with its lowest 42 atoms held, in a cell of 1.25 nm² by 25 Å, with a dipole correction. Its k-mesh is 2×2 shifted for structures and 3×3 for energies, which are extrapolated from a Gaussian smearing of 0.2 eV. Each energy had a search for lower electronic states. rev-vdW-DF2's also tested for a magnet, and the other methods have spin only where it found one. Wavenumbers are with the slab held still, so by the reduced mass the stretch of a bond to one of its atoms is too low, by up to about half where that atom is much the lighter. Reactants and products are each at their lowest found, and apart, from runs that aren't among those timed here. For a metal complex that any cycle doses, a whole silane, H2, O2, O3 and N2O, that is only among the forms in which it lands from the gas. Atoms count as bonded within 1.22 times the sum of their covalent radii plus 0.1 Å, and hollows of different stacking aren't told apart.", "search": "The learned potential PET-MAD began 18 scans and 40 guesses with the bonds half made, and refined the lowest, which it also tried at 24 other places. Another learned potential climbed from 32 copies of the lowest tops. DFT tried 3 of the lowest paths, and a lower one may exist. Moves between sites and conformers are taken to be faster than the step. One calculator jumped between all these structures, which is the likely cause of any warning on its trajectory's energy.", "known_errors": ["Against 15 barriers of small molecules on Ru, Rh, Ir and NiAl, derived from measurements (three are those of functionals that match molecular beams, one of them RPBE), the mean absolute error was 0.41 eV (46% of the mean size) in rev-vdW-DF2, 0.50 (55%) in r²SCAN+rVV10, 0.35 (39%) in optB88-vdW and 0.16 (18%) in RPBE. On average rev-vdW-DF2 put the 7 from the gas 0.56 eV (77%) too low, the 5 splittings on the surface 0.29 eV (31%) too low and the 3 recombinations 0.28 eV (22%) too high. In rev-vdW-DF2, 29 differences between them of over 0.2 eV (0.87 on average) were 58% off, and 86% had the right sign. So rev-vdW-DF2 missed our pass mark (0.2 eV and 25%, with differences under 50% off and 85% right in sign). RPBE met it. Trends between faces are barely tested. No measured case had a halogen, a precursor or a large ligand, or was on Mo or a silicide.", "In all 26 whole reactions that were checked against tabulated enthalpies (of metal halides, carbonyls and RuO₄), all four methods put the way from the gaseous precursor to the film too far uphill, by a mean 1.6 to 1.9 eV a molecule (47% to 57% of the mean size). Their spread doesn't show this error, and how it's shared among the steps is unknown.", "A random 162 steps were searched again on PET-MAD alone, about three times as hard and from another seed. In rev-vdW-DF2 its top was over 0.1 eV lower (about 14% of a typical barrier) in 24, and that much higher in 11. Only 10 of the lower ones were converged saddles that lead to the products, and those were at most 0.5 eV lower.", "As a test of the program alone, VASP made r²SCAN+rVV10 single points on the same structures for 1099 steps of smaller fragments without spin. Its barriers differed from our DFT code's by a mean 0.004 eV (0.6% of their mean size), and by at most 0.03."], "outcome": "The top is a saddle that was converged on DFT's forces, with a negative curvature along its mode. DFT relaxations from its two sides gave the structures before and after it. Those could stop at 0.05 eV/Å, so either may be a shelf and no true minimum.", "top_above_the_reactants_eV": {"rev-vdW-DF2": 1.17, "r²SCAN+rVV10": 1.15, "optB88-vdW": 1.04, "RPBE": 1.27, "range": "0.23 eV, 20% of their mean size (0.13 eV without RPBE)"}, "reaction_energy_eV": {"rev-vdW-DF2": 1.03, "r²SCAN+rVV10": 1.24, "optB88-vdW": 0.95, "RPBE": 0.9, "range": "0.34 eV, 33% of their mean size (0.29 eV without RPBE)", "signs": "agree"}, "rates": {"about": "By transition-state theory, at kT/h over the highest in free energy of the top and the two sides, with no tunnelling, diffusion or count of equivalent paths. Where two fragments meet, a constant is per site, and is to be multiplied by both coverages. The adsorbate's atoms vibrate harmonically on a rigid slab, with imaginary modes and those under 50 cm⁻¹ raised to that, which understates the entropy of what is loosely bound.", "°C": [200, 300, 400], "forward": {"rev-vdW-DF2_zero_point_change_to_the_top_eV": -0.01, "rev-vdW-DF2_prefactor_over_the_top_at_300_°C_per_s": "7.3e+12", "log10_rate_constant_per_s": {"rev-vdW-DF2": [0.5, 2.7, 4.2], "r²SCAN+rVV10": [0.1, 2.5, 4.2], "optB88-vdW": [1.9, 3.8, 5.2], "RPBE": [-0.5, 1.8, 3.5], "range": [2.4, 2.0, 1.7], "range_without_RPBE": [1.8, 1.3, 1.0]}}, "backward": {"rev-vdW-DF2_zero_point_change_to_the_top_eV": -0.01, "rev-vdW-DF2_prefactor_over_the_top_at_300_°C_per_s": "3.3e+12", "log10_rate_constant_per_s": {"rev-vdW-DF2": [11.1, 11.4, 11.6], "r²SCAN+rVV10": [13.0, 13.1, 13.1], "optB88-vdW": [11.7, 11.8, 12.0], "RPBE": [8.7, 9.4, 9.9], "range": [4.3, 3.7, 3.2], "range_without_RPBE": [1.9, 1.7, 1.5]}}}, "in_rev-vdW-DF2": {"apart": {"MoBr4*": "Mo to 2 Mo and 2 Si; Br to 1 Mo (×2); Br to 1 Mo and 1 Si (×2)", "SiI3*": "I to 1 Mo (×2); Si to 1 Mo and 1 Si", "MoBr3*": "Mo to 3 Mo and 4 Si; Br to 1 Mo (×3)", "SiBrI3*": "Si to 1 Si; I to 1 Mo (×3)"}, "along_the_path": {"before": {"eV_against_the_top_on_the_structures_mesh": -0.42, "parting_Mo1–Br4_Å": 2.62, "forming_Br4–Si7_Å": 3.79, "bonded": "Mo to 2 Mo and 2 Si; Br to 1 Mo (×2); Br to 1 Mo and 1 Si (×2); I to 1 Mo (×2); Si to 1 Si"}, "top": {"eV_against_the_top_on_the_structures_mesh": 0.0, "parting_Mo1–Br4_Å": 3.57, "forming_Br4–Si7_Å": 2.73, "bonded": "Mo to 2 Mo and 2 Si; Br to 1 Mo (×4); I to 1 Mo (×2); Si to 1 Si"}, "after": {"eV_against_the_top_on_the_structures_mesh": -0.06, "parting_Mo1–Br4_Å": 4.32, "forming_Br4–Si7_Å": 2.54, "bonded": "Mo to 2 Mo and 2 Si; Br to 1 Mo (×4); I to 1 Mo (×2); Si to 1 Si"}}, "at_the_top": {"bonds_to_the_slab_Å": {"Mo1–Si(s)": [2.43, 2.52], "Mo1–Mo(s)": [3.09, 3.14], "Br2–Mo(s)": [2.67], "Br3–Mo(s)": [2.67], "Br4–Mo(s)": [2.69], "Br5–Mo(s)": [2.82], "I6–Mo(s)": [2.84], "Si7–Si(s)": [2.62], "I8–Mo(s)": [2.84]}, "own_bonds_Å": {"Mo1–Br2": 2.52, "Mo1–Br3": 2.53, "Mo1–Br5": 2.71, "Br4–Si7": 2.73, "I6–Si7": 2.67, "Si7–I8": 2.78, "Si7–I9": 2.54}, "bader_charge_e": -1.37, "bader_charges_e": {"Mo1": 0.72, "Br2": -0.47, "Br3": -0.46, "Br4": -0.48, "Br5": -0.46, "I6": -0.31, "Si7": 0.82, "I8": -0.33, "I9": -0.39}, "work_function_eV": {"clean": 4.45, "with_it": 5.0}, "d_band_centre_of_the_bonded_atoms_when_clean_eV": -0.11, "moment_of_the_cell_μB": 1.56, "largest_move_of_a_slab_atom_Å": 0.23, "wavenumbers_cm-1": "52i 27 32 33 38 42 51 52 63 67 73 75 81 86 107 109 110 117 123 136 140 164 174 215 243 253 321", "structure_Å": "Mo1 0.00 0.00 2.07; Br2 -0.30 -2.44 2.65; Br3 0.72 2.35 2.64; Br4 3.43 -0.85 2.55; Br5 -2.61 0.57 2.54; I6 3.24 -5.32 2.78; Si7 4.83 -3.17 2.84; I8 7.50 -3.94 2.77; I9 4.86 -2.82 5.36; Si(s) 1.46 -0.25 0.02; Si(s) -1.15 0.24 -0.05; Mo(s) -0.27 -2.27 -0.02; Mo(s) 0.59 2.27 -0.02; Mo(s) 4.00 -0.73 -0.07; Mo(s) -3.67 0.73 -0.07; Mo(s) 3.16 -5.24 -0.05; Si(s) 4.88 -3.18 0.22; Mo(s) 7.48 -3.76 -0.06"}}, "notes": ["In r²SCAN+rVV10 the top lies below the reactants or the products, so the barrier is only the rise to the higher of those."], "run_times": ["a search for a fragment's poses with the learned potential PET-MAD (89 atoms): 1,080 s on 16 vCPUs (AMD EPYC).", "a search for a step's saddles with the learned potential PET-MAD (93 atoms): 1,769 s on 16 vCPUs (AMD EPYC).", "rev-vdW-DF2 search for a saddle and its ends in our DFT code, with the learned potential PET-MAD choosing the steps, 2 runs (93 atoms): 846 to 1,003 s each on 16 vCPUs (AMD EPYC, Intel Xeon).", "rev-vdW-DF2 relaxation of a slab in our DFT code (84 atoms): 23 s on 16 vCPUs (AMD EPYC).", "rev-vdW-DF2 single point on a slab in our DFT code, with a search for lower electronic states, 3 runs (84 to 93 atoms): 23 to 1,309 s each on 16 vCPUs (AMD EPYC, Intel Xeon).", "r²SCAN+rVV10 single point on a slab in our DFT code, with a search for lower electronic states, 2 runs (84 to 93 atoms): 89 to 518 s each on 16 vCPUs (AMD EPYC, Intel Xeon).", "optB88-vdW single point on a slab in our DFT code, with a search for lower electronic states, 2 runs (84 to 93 atoms): 34 to 1,918 s each on 16 vCPUs (AMD EPYC, Intel Xeon).", "RPBE single point on a slab in our DFT code, with a search for lower electronic states, 2 runs (84 to 93 atoms): 37 to 174 s each on 16 vCPUs (AMD EPYC).", "searches for saddles and their ends with a learned potential, and not DFT (93 atoms): 17 s on one shared H100.", "rev-vdW-DF2 force constants of an adsorbate by finite differences in our DFT code, 2 runs (93 atoms): 658 to 799 s each on 16 vCPUs (AMD EPYC)."]}